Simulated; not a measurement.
{"subject": "Diffusion of one Ir adatom on Mg(0001)", "series": ["Adatoms on Mg(0001), in which the adatom changes", "Ir adatoms on metals' close-packed faces, in which the substrate's metal changes"], "substrate": "The cell has Mg₆₄ and one adatom, in 12.71 × 12.71 Å at 60°, and is 23.2 Å high. It was cut from the hcp crystal (a = 3.177 Å in r²SCAN+rVV10, and r²SCAN+rVV10's c/a of 1.618), with close-packed rows along x, and its lowest 32 atoms are held. The clean slab was relaxed in each semilocal method, also from one random shake, which found nothing lower by over 0.02 eV. No other reconstruction was tried, whatever the real face does.", "method": {"r²SCAN+rVV10": "Plane-wave PAW in the DFT code, with a cutoff of 570 eV (the middle of a smooth one), 3 × 3 k-points centred on Γ, Gaussian smearing of 0.15 eV extrapolated to zero, and a dipole correction. Sites and saddles were run without spin, unless a test of each found a lower magnetic state. Each site and saddle is converged to 0.03 eV/Å on DFT's own forces, and each saddle's DFT curvature along its path is negative or nearly zero, unless a doubt says otherwise. Forces had an SCF tolerance of 1e-6 eV an atom, which is looser than the default. Each energy had the default, and the program's search for lower electronic states.", "PBEsol": "Converged in the same way at its own lattice constant (-0.0%), with a cutoff of 420 eV. Its points began at r²SCAN+rVV10's, and it had no search of its own for other sites or paths.", "RPBE": "Converged in the same way at its own lattice constant (+1.7%), with a cutoff of 420 eV. Its points began at r²SCAN+rVV10's, and it had no search of its own for other sites or paths.", "search": "The learned potential PET-MAD-S v1.6.0, corrected to this case's 29 r²SCAN+rVV10 points, proposed the structures. From 6 unlike places it found 2 sites and traced 4 paths between sites, and 3 exchanges with one surface atom, of which DFT followed the lowest if it came within about 0.6 eV of the hops. Every energy here is DFT's, but which sites a saddle joins, and the stability of each point in other directions, rest on that corrected potential.", "left_out": "The energies have no zero-point or thermal part, and no spin–orbit coupling. The cell is neutral, and the surface has no defects but those named."}, "known_errors": ["Against 87 measured barriers on flat faces, mostly of metals, r²SCAN+rVV10's median error is 26% (0.08 eV), more often too high than too low, which misses our mark of 20%. Between cases that share an adatom or a substrate and differ by over 0.1 eV, it has the right order in 169 of 186 pairs, with a mean error of 47% of the mean difference. The measurements have errors too, and those of different laboratories sometimes differ severalfold. On the 67 that all three have, the median errors are 25% in r²SCAN+rVV10, 26% in PBEsol and 19% in RPBE.", "Against 26 measured adsorption energies of metal atoms, nearly all on metals, r²SCAN+rVV10's median error is 26% (0.53 eV; always guessing the measured median gives 15%), and it binds too strongly in 21. That misses our mark of 10%.", "A harder search from other starts, begun on another potential, was made for 24 random cases of this sort. It changed none of 31 barriers by over 0.03 eV, and 2 more had a value in only one of the searches. Rearranged structures are only met by chance, and it met one over 0.1 eV below the usual search's lowest in 1 of those cases. In one its lowest site was 1.6 eV (20%) higher.", "In 15 random cases on flat metals, two more layers with a finer k-mesh and more vacuum changed barriers by a mean of 0.01 eV (2% of their mean size) and at most 0.03 eV, and adsorption energies by a mean of 0.04 eV (1% or less of their mean size) and at most 0.14 eV. In 1 case the larger cell gave no barrier. In one more the two cells' lowest sites were unlike structures, 2.8 eV apart.", "In 11 random cases on flat metals, a wider cell changed barriers by a mean of 0.01 eV (3% of their mean size) and at most 0.07 eV, and adsorption energies by a mean of 0.04 eV (1% of their mean size) and at most 0.11 eV. In one more the two cells' lowest sites were unlike structures, 1.1 eV apart."], "meanings": "An adsorption energy is from the clean slab and the free atom, and is negative where the atom binds. A barrier for hopping is the highest saddle on the lowest route that was found from the adatom's lowest site to a copy of it, less that site's energy. A structure counts as rearranged, and not as a site, if an atom of the slab has left its place, or if the adatom lies over 2 Å below where it would touch the slab from above (by covalent radii). In an exchange the adatom takes a surface atom's place, and that atom becomes the adatom. Its barrier also counts from the lowest site.", "doubts": ["Some of these results are doubtful; see the notes after them."], "energies_eV": {"barrier for exchange with a surface atom": {"r²SCAN+rVV10": 0.097, "PBEsol": 0.067, "RPBE": 0.118}, "adsorption energy": {"r²SCAN+rVV10": -5.227, "PBEsol": -6.077, "RPBE": -4.896}, "energy after an exchange, from the adatom's lowest site": {"r²SCAN+rVV10": -2.605}, "adsorption energy in the rearranged structure": {"r²SCAN+rVV10": -7.833}}, "not_found": ["The barrier for hopping in the easiest direction isn't given in r²SCAN+rVV10, PBEsol and RPBE, as r²SCAN+rVV10's lowest route runs below the site from which it starts, by 0.11 eV on the corrected potential, so the atom may be trapped on the way. That route's top lies 0.23, 0.17 and 0.22 eV above the site."], "agreement_between_methods": ["The adsorption energy spans 1.181 eV among these 3 methods, or 22% of their mean size.", "They agree on the sign of each energy that more than one of them gives."], "rates_per_second": {"about": "At 25, 100, 250 and 400 °C, for crossing one copy of that saddle from the site that its barrier counts from, by transition-state theory with no tunnelling or recrossing. The prefactors haven't been checked against measurements, and an error of 0.1 eV in a barrier changes a rate 49-fold at 25 °C and 5.6-fold at 400 °C.", "exchange with a surface atom": {"prefactor": "6.2e12, 7.8e12, 1.1e13, 1.4e13 (assumed to be kT/h, so these rates may be tenfold off or more)", "note": "The barrier is under 3 kT from 25 °C in PBEsol, and from 250 °C in r²SCAN+rVV10 and RPBE. The motion is then no longer by separate hops, and the rate is only a scale.", "r²SCAN+rVV10": "1.4e11, 3.8e11, 1.3e12, 2.6e12", "PBEsol": "4.6e11, 9.7e11, 2.5e12, 4.4e12", "RPBE": "6.3e10, 2.0e11, 8.0e11, 1.8e12", "fastest_over_slowest": "7.3, 4.9, 3.1, 2.4"}}, "routes_in_r²SCAN+rVV10": {"barrier for exchange with a surface atom": "On the corrected potential the Mg atom that is pushed out ends 1.6 Å from where the adatom was."}, "sites_and_saddles_in_r²SCAN+rVV10": {"lowest site": {"place": "a bridge", "nearest_neighbours_A": "2 Mg at 2.44, 1 Mg at 2.63, 1 Mg at 2.64", "height_over_the_clean_slab's_outermost_atom_A": 1.37, "most_displaced_atom_of_the_slab": "Mg, by 0.48 Å", "adatom's_Hirshfeld_moment_muB": 0.0, "change_in_the_work_function_eV": 0.12, "atoms_around_the_adatom_A": "Ir 0.00 0.00 0.00; Mg 1.86 -0.04 -1.57; Mg -1.86 -0.04 -1.57; Mg 0.00 2.38 -1.11; Mg 0.00 -2.39 -1.13; Mg 0.00 0.81 -4.02"}, "saddle of the hop, whose barrier isn't given": {"energy_over_the_lowest_site_eV": 0.23, "nearest_neighbours_A": "1 Mg at 2.38, 2 Mg at 2.55", "height_over_the_clean_slab's_outermost_atom_A": 1.21, "most_displaced_atom_of_the_slab": "Mg, by 0.75 Å", "adatom's_Hirshfeld_moment_muB": 0.0, "change_in_the_work_function_eV": 0.12, "adatom's_rough_share_of_the_motion_along_the_path": 0.33, "atoms_around_the_adatom_A": "Ir 0.00 0.00 0.00; Mg 1.30 0.76 -1.85; Mg -0.75 -2.14 -1.17; Mg -2.23 0.43 -1.17; Mg 2.19 -1.84 -0.73; Mg -0.50 2.84 -0.74"}, "saddle of the exchange": {"energy_over_the_lowest_site_eV": 0.097, "nearest_neighbours_A": "2 Mg at 2.41, 1 Mg at 2.57, 1 Mg at 2.64", "height_over_the_clean_slab's_outermost_atom_A": 0.96, "most_displaced_atom_of_the_slab": "Mg, by 0.56 Å", "adatom's_Hirshfeld_moment_muB": 0.0, "change_in_the_work_function_eV": 0.13, "adatom's_rough_share_of_the_motion_along_the_path": 0.33, "atoms_around_the_adatom_A": "Ir 0.00 0.00 0.00; Mg 1.26 -1.67 -1.19; Mg -0.84 1.93 -1.18; Mg -2.12 -1.21 -0.79; Mg 2.15 1.25 -0.89; Mg -0.51 -0.28 -3.24"}, "end of the exchange": {"energy_over_the_lowest_site_eV": -2.605, "nearest_neighbours_A": "1 Mg at 2.43, 3 Mg at 2.72", "height_over_the_clean_slab's_outermost_atom_A": -0.58, "most_displaced_atom_of_the_slab": "Mg, by 1.85 Å, with its neighbours 1 Ir at 2.43 Å", "place": "in the place of the atom that it pushed out", "adatom's_Hirshfeld_moment_muB": 0.0, "change_in_the_work_function_eV": -0.34, "atoms_around_the_adatom_A": "Ir 0.00 0.00 0.00; Mg 0.00 -0.02 2.43; Mg -1.54 0.89 -2.06; Mg 1.54 0.88 -2.06; Mg 0.00 -1.78 -2.06; Mg 1.47 2.55 0.51; Mg -1.47 2.55 0.51; Mg -2.94 -0.01 0.51; Mg 2.95 -0.01 0.51; Mg -1.48 -2.55 0.51; Mg 1.48 -2.55 0.51"}}, "clean_surface": {"work_function_eV": {"r²SCAN+rVV10": 3.96, "PBEsol": 3.86, "RPBE": 3.73}}, "free_atom": {"moment_muB": {"r²SCAN+rVV10": 3.0, "PBEsol": 3.0, "RPBE": 3.0}}, "notes_on_the_results": {"doubts": ["The search met a structure in which the atom has gone beneath the surface, or displaced or reacted with its atoms, and which is 2.60 eV lower in r²SCAN+rVV10. So any barriers are those of a metastable adatom. In r²SCAN+rVV10 that structure is the exchange's end."]}, "run_times": ["r²SCAN+rVV10 relaxation of a bulk metal in the DFT code (2 atoms): 15 s on 8 vCPUs (AMD EPYC).", "r²SCAN+rVV10 relaxation of a clean slab (64 atoms): 142 s on 16 vCPUs (AMD EPYC).", "search for sites and paths on the learned potential PET-MAD-S v1.6.0 (65 atoms): 252 s on 8 vCPUs (AMD EPYC).", "r²SCAN+rVV10 single points that steer the search in the DFT code, 5 runs (65 atoms): 16 to 19 s each on one H100.", "search for sites and paths on the learned potential PET-MAD-S v1.6.0, corrected to the DFT points so far, 2 runs (65 atoms): 301 to 341 s each on 8 vCPUs (AMD EPYC).", "r²SCAN+rVV10 points that settle a minimum, and its search for lower states, in the DFT code, 2 runs (65 atoms): 43 to 44 s each on one H100.", "r²SCAN+rVV10 points that settle a saddle, and its search for lower states, in the DFT code, 5 runs (65 atoms): 44 to 51 s each on one H100.", "r²SCAN+rVV10 single point of a clean slab, with the search for lower states, in the DFT code (64 atoms): 24 s on one H100.", "r²SCAN+rVV10 states of a free atom in the DFT code (1 atoms): 242 s on 8 vCPUs (AMD EPYC).", "PBEsol relaxation of a bulk metal in the DFT code (2 atoms): 7 s on 8 vCPUs (AMD EPYC).", "PBEsol relaxation of a clean slab, 2 runs (64 atoms): 26 to 138 s each on 16 vCPUs (AMD EPYC, Intel Xeon).", "PBEsol single point of a clean slab, with the search for lower states, in the DFT code (64 atoms): 162 s on 16 vCPUs (Intel Xeon).", "PBEsol states of a free atom in the DFT code (1 atoms): 30 s on 8 vCPUs (AMD EPYC).", "PBEsol points that settle a minimum, and its search for lower states, in the DFT code (65 atoms): 32 s on one H100.", "PBEsol points that settle a saddle, and its search for lower states, in the DFT code, 2 runs (65 atoms): 27 to 34 s each on one H100.", "RPBE relaxation of a bulk metal in the DFT code (2 atoms): 7 s on 8 vCPUs (AMD EPYC).", "RPBE relaxation of a clean slab, 2 runs (64 atoms): 17 to 274 s each on 16 vCPUs (AMD EPYC, Intel Xeon).", "RPBE single point of a clean slab, with the search for lower states, in the DFT code (64 atoms): 136 s on 16 vCPUs (AMD EPYC).", "RPBE states of a free atom in the DFT code (1 atoms): 49 s on 8 vCPUs (AMD EPYC).", "RPBE points that settle a minimum, and its search for lower states, in the DFT code (65 atoms): 26 s on one H100.", "RPBE points that settle a saddle, and its search for lower states, in the DFT code, 2 runs (65 atoms): 29 to 43 s each on one H100."]}